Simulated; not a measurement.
{"formula": "RbPbSb", "space_group": "P6_3mc", "property": "Mössbauer parameters", "of": {"nucleus": "121Sb"}, "method": {"name": "r²SCAN+rVV10", "program": "dft", "known_error": "In our tests its isomer shifts missed 16 measured ones by 0.5 mm/s on average, and its quadrupole couplings missed 83 measured ones of various elements, three of them Sb's, by 10% in the median."}, "notes": ["The parameters are for atoms at rest. Velocities are for the γ ray of 37.13 keV. The coupling is eQVzz, for the ground level's tabulated quadrupole moment Q of −543 mb (Stone, IAEA, INDC(NDS)-0833, 2021).", "The isomer shift is against InSb, from the density at the nucleus by a straight line that is fitted to the measured shifts of 16 sites. In our tests that line put InSb itself at +0.47 mm/s, and not at zero. How well it ranks similar crystals hasn't been tested.", "Spin–orbit coupling is left out, which can move the gradients at and beside Pb and Sb. In our tests it moved some heavy elements' by next to nothing, and Bi's in Bi₂Se₃ by over half.", "The remaining notes are on the crystal's structure and ground state.", "The ground state's two gaps alone don't show whether spin–orbit coupling has inverted the bands.", "Without spin–orbit coupling, the gap in r²SCAN+rVV10 of a compound of Pb, Bi or Po can be far wider than the real one, as it is in PbTe and Bi₂Te₃.", "With spin–orbit coupling a gap in r²SCAN+rVV10 is usually too narrow, unless the bands are inverted, so it needn't be nearer the real one than the gap without."], "values": {"sites": {"Sb": {"isomer_shift_mm_per_s": -0.42, "quadrupole_coupling_mm_per_s": 6.03, "Vzz_1e21_V_per_m2": -13.7, "asymmetry": 0, "Vzz_axis": "along c"}}}, "structure": {"cell": {"a": 4.569, "c": 13.174}, "sites": [["Rb", "2b", "1/3", "2/3", 0], ["Pb", "2a", 0, 0, 0.2063], ["Sb", "2b", "1/3", "2/3", 0.315]], "relaxed_in": "r²SCAN+rVV10", "starting_structure": "a calculated one, made by putting other elements into a structure from the Materials Project or the Crystallography Open Database and relaxing it with the learned potential PET-OMat"}, "ground_state": {"method": "r²SCAN+rVV10", "program": "dft", "energy_above_hull_meV_per_atom": 0, "magnetic_order": "none"}, "notes_on_the_results": {"notes": ["By Löwdin's projections, Sb's valence shell holds 1.68 s and 3.70 p electrons, of which the p orbital along the axis of Vzz holds 1.40 electrons, and the two across it 1.15 each on average. These counts move charge from anions to cations, so they compare only between sites with like neighbours, and to about 0.03 electron. In our tests such counts followed large changes of a gradient, but not always those of about 10%. In a few test crystals an s electron was worth about −19 mm/s of shift, and a p electron +1."]}, "run_times": {"this_property": ["r²SCAN+rVV10 single point with electric field gradients (6 atoms, 192 k-points): 17 s on 4 vCPUs (Intel Xeon).", "r²SCAN+rVV10 single point (6 atoms, 192 k-points): 22 s on 4 vCPUs (Intel Xeon).", "Together these used 2.6 vCPU-minutes."]}}